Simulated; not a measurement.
{"formula": "Sc4IrPd3", "space_group": "P4/mmm", "property": "relaxed structure and formation energy", "method": {"name": "r²SCAN", "program": "dft", "known_error": "On alloys and other crystals with few anions or none in our tests, it missed measured formation enthalpies by 0.05 eV per atom and volumes by 1.5% on average. Its competing phases and elements may have used any of our builds. Put on one zero, their energies agreed within 0.13 meV per atom in nine of ten, but about one magnetic run in fifty ended in another state."}, "notes": ["A learned potential took the relaxation's first steps, and DFT finished it. No distortion of lower symmetry was looked for, except any that an order of spins or orbitals brings, so the crystal may be unstable against one.", "The values with spin–orbit coupling rest on a further run, with no atom moved and the spins started along c. All the others leave it out.", "The hull is built from a list of measured and predicted phases of these elements, in the same method. Most of those were relaxed by a learned potential and then loosely by DFT, which in a few left the potential's cell as it was.", "In our tests the cohesive energies of 22 transition metals missed by 0.4 eV per atom on average, and a compound carries its elements' errors in proportion.", "The states at the Fermi level are averaged over about 0.1 eV.", "A label such as Sc1 counts that element's sites, in the structure's order.", "The formation energy is relative to hcp Sc (ferromagnetic in r²SCAN, unlike the real metal; the moments lower that metal by about 40 meV per Sc atom), fcc Ir and fcc Pd (ferromagnetic in r²SCAN, unlike the real metal; the moments lower that metal by about 10 meV per Pd atom).", "Our list of phases has no other structure of this formula, so none was compared."], "caution": "Some of these results are doubtful; see the notes after them.", "values": {"formation_energy_eV_per_atom": -0.964, "energy_above_hull_meV_per_atom": 11, "cohesive_energy_eV_per_atom": 5.41, "band_gap_eV": 0.0, "states_at_fermi_level_per_eV_per_atom": 0.56, "unenhanced_sommerfeld_coefficient_mJ_per_K2_per_mol_of_atoms": 1.33, "density_g_per_cm3": 8.19, "volume_Å3_per_atom": 17.53, "magnetic_order": "ferromagnetic", "kind_of_order_is_decided_in_this_method": false, "net_moment_μB_per_formula_unit": 0.06, "formation_energy_with_spin_orbit_eV_per_atom": -0.957, "band_gap_with_spin_orbit_eV": 0.0, "states_at_fermi_level_with_spin_orbit_per_eV_per_atom": 0.55, "dimensions_of_bonding": 3, "is_polar": false, "nearest_neighbours_Å": {"Sc–Ir": 2.8, "Sc–Pd": 2.84}, "neighbours": {"Sc1": "4 Ir at 2.80 Å, 4 Pd at 2.85 Å and 6 Sc (1 at 3.22, 4 at 3.24 and 1 at 3.38 Å)", "Sc2": "8 Pd at 2.84 Å and 6 Sc (4 at 3.24, 1 at 3.37 and 1 at 3.38 Å)", "Ir": "8 Sc at 2.80 Å, 4 Ir at 3.24 Å and 2 Pd at 3.31 Å", "Pd1": "8 Sc at 2.84 Å and 4 Pd at 3.24 Å", "Pd2": "8 Sc (4 at 2.84 and 4 at 2.85 Å), 4 Pd at 3.24 Å and 1 Ir at 3.31 Å"}, "lowest_mixture_of_other_formulas": [{"formula": "ScPd", "space_group": "Pm-3m", "share_of_atoms": 0.5, "formation_energy_eV_per_atom": -0.908, "structure_is_from": "the Materials Project"}, {"formula": "Sc2IrPd", "space_group": "Fm-3m", "share_of_atoms": 0.5, "formation_energy_eV_per_atom": -1.041, "structure_is_from": "the Materials Project"}], "energy_above_that_mixture_meV_per_atom": 11}, "structure": {"cell": {"a": 3.239, "c": 13.363}, "sites": [["Sc", "2g", 0, 0, 0.1206], ["Sc", "2g", 0, 0, 0.3738], ["Ir", "1c", 0.5, 0.5, 0], ["Pd", "1d", 0.5, 0.5, 0.5], ["Pd", "2h", 0.5, 0.5, 0.2479]], "relaxed_in": "r²SCAN", "before_relaxation": {"source": "a calculated one from the Alexandria database", "space_group": "P4/mmm", "cell": {"a": 3.274, "c": 13.313}, "sites": [["Sc", "2g", 0, 0, 0.1184], ["Sc", "2g", 0, 0, 0.3731], ["Ir", "1c", 0.5, 0.5, 0], ["Pd", "1d", 0.5, 0.5, 0.5], ["Pd", "2h", 0.5, 0.5, 0.2479]]}}, "notes_on_the_results": {"notes": ["The relaxed crystal is itself among the listed phases, one from Alexandria.", "The magnetic order is undecided, since the lowest states are too close to rank with confidence. DFT often gives a metal weak moments that the real one lacks, so this one's may not be real."]}, "run_times": {"relaxation_and_ground_state": ["The learned potential PET-MAD, first guess at the structure, which DFT may not use (8 atoms): 13 s on 4 vCPUs (AMD EPYC).", "r²SCAN single point, 9 runs: from 9 s (8 atoms, 64 k-points, spin-polarised) to 51 s (16 atoms, 128 k-points, spin-polarised, light settings) on 4 vCPUs (AMD EPYC), summing to 3.9 min.", "r²SCAN single point (16 atoms, 128 k-points, spin-polarised, light settings): 17 s on 16 vCPUs (AMD EPYC).", "r²SCAN relaxation, 4 runs (8 atoms): from 12 s (256 k-points, spin-polarised, 4 steps) to 20 s (676 k-points, spin-polarised, 4 steps) on 16 vCPUs (AMD EPYC), summing to 58 s.", "r²SCAN single point with band energies (8 atoms, 676 k-points, bands at 169 k-points, spin-polarised): 16 s on 16 vCPUs (AMD EPYC).", "r²SCAN single point with density of states, 2 runs (8 atoms, 243 k-points, 1,944-point k-mesh for the density of states, spin-polarised): 11 s each on 16 vCPUs (AMD EPYC).", "r²SCAN+SOC single point with density of states (8 atoms, 243 k-points, 1,944-point k-mesh for the density of states): 38 s on 16 vCPUs (AMD EPYC).", "Together these used 57 vCPU-minutes."]}}